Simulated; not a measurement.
{"property": "binding energies and charge levels of a defect pair", "host": "rutile GeO₂", "formula": "GeO2", "space_group": "P4_2/mnm", "defect": "Ga on a site of Ge next to Si on a site of Ge", "symbol": "Ga_Ge–Si_Ge", "method": "The defects' values and the gaps are calculated by DFT, and not measured. The main ones are the hybrid HSE06's, with PBE0's and r²SCAN's beside them where those were obtained. The program is the DFT code, a plane-wave PAW code, at 420 eV, with one mean-value k-point in each supercell. In every functional the cell is held at r²SCAN's lattice, and the host's sites and the distances between them are r²SCAN's. At each charge r²SCAN relaxed many starts in the small cell (sites, bonds made or broken, spins and random moves), and the best of those in the main cell. HSE06 then relaxed the best few at the charges that might be stable, with further starts where a carrier might settle on one atom. PBE0, whose gap is wider, relaxed HSE06's lowest states again. Charged cells have Kumagai and Oba's correction (Phys. Rev. B 89, 195205), by our own code, with the static permittivity. Band edges are the perfect crystal's in the same functional, a hybrid's from a coarse mesh plus r²SCAN's change to a fine one, and they aren't shifted to the measured gap. As a check of the size, r²SCAN's lowest structures were relaxed again in the large cell. There is no spin–orbit coupling, dispersion term or vibrational energy. Each run's spin is collinear and fixed. Open shells with no net spin were tried only on dangling bonds in a covalent crystal, or where some moments had turned over by themselves. Holes on separate anions were mostly tried only with parallel spins, so their net spin is undecided.", "known_error": "Against 60 measured levels of pairs, most of them in Si and none a deep one in an oxide, this method's HSE06 missed by 0.09 eV on average and by at most 0.42, so close levels or spins may be in the wrong order, and 14 of the 60 came out metastable or at or beyond a band's edge. Against 18 measured binding energies HSE06 missed by 0.21 eV on average and by at most 0.74, nearly always binding too strongly. Other functionals' values weren't checked against measurements. Levels in wide-gap oxides and nitrides are probably less sure, since they move with the share of exact exchange. The large cell moved about 95% of r²SCAN's levels and bindings by 0.09 eV or less, though it tends to move a layered host's further. Searching 61 defects again, with three times the random moves, found a lower state in HSE06 for 5 of them, by 0.2 to 0.5 eV, and at 7 of 183 stable charges.", "definitions": "The two parts are nearest neighbours of their kinds of site, and an interstitial lies beside its partner or on an atom beside it. A binding energy is the separate parts' energy less the pair's, so it's positive where they attract. At a fixed charge the parts share it in the cheapest way that their counted states allow, which may leave a hole (h⁺) or an electron (e⁻) to the crystal. At a given Fermi level each has its own stable charge, and electrons come and go at that level. A neutral defect is the lowest of its neutral state and its charged ones with their carriers given to the crystal, at the band's edge or self-trapped. Each charge has the lowest sites, shape and spin that were found for it, so a level may join states on unlike sites. Levels are thermodynamic. Stable charges, structures and unlabelled values are HSE06's. A level at or just beyond an edge is of a localised state, and may lie inside the real gap, above all where HSE06's is too narrow. Another functional's values are for the same charges, from its own valence band, and may lie outside its own gap. They're left out where no such state was obtained in it, or its lowest isn't counted. A state isn't counted if a carrier has over 30% of its weight spread on the far half of the atoms, so shallow, hydrogen-like levels are missing, and such a donor or acceptor shows as charged across the gap. Nor is one in which the host breaks down at an extreme charge, by joining its anions with more holes than the parts bring or by further atoms leaving their sites, though most that have a milder charge's shape do count, as do most pairs with v_O at +2. Such states weren't searched in full. A state's energy is its cell's less the perfect cell's, with its electrons exchanged at the valence band's top and no reservoir for its atoms. Its nearest atoms are in Å from its middle. An atom's moment is the spin in its share of the cell, which can be a neighbour's dangling bond's. A small v is a vacancy.", "notes_with_values_in_HSE06_unless_they_name_another_method": [], "band_gap_eV": {"HSE06": 3.74, "PBE0": 4.47, "r2SCAN": 2.52}, "binding_energies": {"at_fixed_charge": [{"reaction": "Ga_Ge(0) + Si_Ge(0) + h⁺ → Ga_Ge–Si_Ge(+1)", "binding_eV": {"HSE06": 0.19}}, {"reaction": "Ga_Ge(0) + Si_Ge(0) → Ga_Ge–Si_Ge(0)", "binding_eV": {"HSE06": 0.16, "PBE0": 0.16}}, {"reaction": "Ga_Ge(-1) + Si_Ge(0) → Ga_Ge–Si_Ge(-1)", "binding_eV": {"HSE06": 0.05, "PBE0": 0.05, "r2SCAN": 0.05, "r2SCAN_in_the_large_cell": 0.05}}], "by_fermi_level_in_HSE06": [{"fermi_level": "the valence band's top", "reaction": "Ga_Ge(0) + Si_Ge(0) → Ga_Ge–Si_Ge(+1) + e⁻", "binding_eV": {"HSE06": 0.19}}, {"fermi_level": "mid-gap", "reaction": "Ga_Ge(-1) + Si_Ge(0) → Ga_Ge–Si_Ge(-1)", "binding_eV": {"HSE06": 0.05}}, {"fermi_level": "the conduction band's bottom", "reaction": "Ga_Ge(-1) + Si_Ge(0) → Ga_Ge–Si_Ge(-1)", "binding_eV": {"HSE06": 0.05}}], "between_neutral_defects_in_HSE06": {"binding_eV": {"HSE06": 0.16}, "with_their_carriers_in_the_crystal": []}, "further_apart_in_r2SCAN": {"charge": -1, "about": "Some pairings beyond nearest neighbours, on the nearest pair's kinds of site, each relaxed once at its spin, with no search. A negative energy means that it's bound more strongly.", "pairings": [{"sites_apart_Å": 4.41, "energy_above_the_nearest_pair_eV": {"r2SCAN": 0.04}}]}}, "stable_charges_in_HSE06": [1, 0, -1], "charge_transition_levels": [{"transition": "(+1/0)", "above_valence_band_eV": {"HSE06": 0.02, "PBE0": 0.41}, "below_conduction_band_in_HSE06_eV": 3.72}, {"transition": "(0/-1)", "above_valence_band_eV": {"HSE06": 0.35, "PBE0": 0.73}, "below_conduction_band_in_HSE06_eV": 3.39}], "parts_alone": {"Ga_Ge": {"stable_charges_in_HSE06": [0, -1], "charge_transition_levels": [{"transition": "(0/-1)", "above_valence_band_eV": {"HSE06": 0.23, "PBE0": 0.62}, "below_conduction_band_in_HSE06_eV": 3.51}]}, "Si_Ge": {"stable_charges_in_HSE06": [0], "charge_transition_levels": []}}, "states": [{"method": "HSE06", "charge": 2, "stable_for_fermi_levels_eV": null, "net_spin_μB": 3, "structure": "One Si lies on a 6-fold site of Ge, with 6 O at 1.73 to 1.84 Å. One Ga lies on a 6-fold site of Ge, with 6 O at 1.88 to 2.09 Å. Those two atoms are 3.03 Å apart. Its largest moments, in μB, are 0.82 on O, 0.80 on O, 0.72 on O, 0.13 on O and 0.13 on O.", "energy_eV": {"HSE06": 4171.353}, "of_which_Kumagai_Oba_correction_eV": 0.36}, {"method": "HSE06", "charge": 1, "stable_for_fermi_levels_eV": [0.0, 0.02], "net_spin_μB": 2, "structure": "One Si lies on a 6-fold site of Ge, with 6 O at 1.73 to 1.85 Å. One Ga lies on a 6-fold site of Ge, with 6 O at 1.87 to 2.10 Å. Those two atoms are 2.91 Å apart. Its largest moments, in μB, are 0.85 on O and 0.81 on O.", "energy_eV": {"HSE06": 4170.884}, "of_which_Kumagai_Oba_correction_eV": 0.042, "nearest_atoms": ["Si 0.04 -0.04 1.46", "Ga -0.04 0.04 -1.46", "O -0.74 0.74 2.78", "O -0.76 0.76 0.12", "O 0.92 -0.92 2.76", "O 1.41 1.17 1.36", "O -1.17 -1.41 1.36", "O 0.94 -0.94 0.11", "O -0.78 0.78 -3.02", "O 1.48 1.23 -1.50", "O -1.23 -1.48 -1.50", "O 0.98 -0.98 -2.97"], "next_state_found": {"method": "HSE06", "higher_by_eV": {"HSE06": 0.15}, "net_spin_μB": 2, "structure": "One Si lies on a 6-fold site of Ge, with 6 O at 1.73 to 1.84 Å. One Ga lies on a 6-fold site of Ge, with 6 O at 1.93 to 2.01 Å. Those two atoms are 2.90 Å apart. Its largest moments, in μB, are 0.80 on O and 0.74 on O."}}, {"method": "HSE06", "charge": 0, "stable_for_fermi_levels_eV": [0.02, 0.35], "net_spin_μB": 1, "structure": "One Si lies on a 6-fold site of Ge, with 6 O at 1.74 to 1.84 Å. One Ga lies on a 6-fold site of Ge, with 6 O at 1.89 to 2.08 Å. Those two atoms are 2.95 Å apart. Its largest moments, in μB, are 0.80 on O.", "energy_eV": {"HSE06": 4170.908}, "of_which_Kumagai_Oba_correction_eV": 0, "nearest_atoms": ["Si 0.00 0.00 1.47", "Ga 0.00 0.00 -1.47", "O -0.78 0.78 2.81", "O -0.78 0.78 0.12", "O 0.88 -0.88 2.79", "O -1.21 -1.37 1.40", "O 1.37 1.21 1.40", "O 0.91 -0.91 0.16", "O -0.82 0.82 -2.97", "O -1.30 -1.45 -1.45", "O 1.45 1.30 -1.44", "O 0.93 -0.93 -2.93"], "next_state_found": {"method": "HSE06", "higher_by_eV": {"HSE06": 0.08}, "net_spin_μB": 1, "structure": "One Si lies on a 6-fold site of Ge, with 6 O at 1.76 to 1.86 Å. One Ga lies on a 6-fold site of Ge, with 6 O at 1.89 to 2.08 Å. Those two atoms are 2.79 Å apart. Its largest moments, in μB, are 0.83 on O."}}, {"method": "HSE06", "charge": -1, "stable_for_fermi_levels_eV": [0.35, 3.74], "net_spin_μB": 0, "structure": "One Si lies on a 6-fold site of Ge, with 6 O at 1.75 to 1.86 Å. One Ga lies on a 6-fold site of Ge, with 6 O at 1.95 to 1.96 Å. Those two atoms are 2.83 Å apart.", "energy_eV": {"HSE06": 4171.254}, "of_which_Kumagai_Oba_correction_eV": 0.218, "nearest_atoms": ["Si 0.00 0.00 1.41", "Ga 0.00 0.00 -1.41", "O -0.85 0.84 0.13", "O 0.84 -0.84 0.13", "O -0.83 0.83 2.79", "O 0.83 -0.83 2.79", "O -1.32 -1.32 1.43", "O 1.32 1.32 1.43", "O 0.87 -0.87 -2.92", "O -0.87 0.87 -2.92", "O 1.39 1.39 -1.44", "O -1.39 -1.39 -1.44"], "next_state_found": {"method": "HSE06", "higher_by_eV": {"HSE06": 0.03}, "net_spin_μB": 0, "structure": "One Ga lies on a 6-fold site of Ge, with 6 O at 1.93 to 1.99 Å. One Si lies on a 6-fold site of Ge, with 6 O at 1.75 to 1.86 Å. Those two atoms are 3.42 Å apart."}}], "search": {"charges_tried": [-3, -2, -1, 0, 1, 2], "r2SCAN_relaxations_in_the_small_cell": 254, "r2SCAN_relaxations_in_the_main_cell": 12, "HSE06_relaxations": 17}, "host_crystal": {"lattice": "relaxed in r²SCAN", "primitive_cell_Å": ["0.0000 0.0000 2.8698", "4.4105 0.0000 0.0000", "0.0000 4.4105 0.0000"], "atoms_Å": ["Ge 0.0000 0.0000 0.0000", "Ge 2.2052 2.2052 1.4349", "O 1.3496 1.3496 0.0000", "O 3.0609 3.0609 0.0000", "O 0.8556 3.5549 1.4349", "O 3.5549 0.8556 1.4349"], "static_permittivity_in_r2SCAN_xx_yy_zz": [14.1, 14.1, 10.4], "supercells": {"small": {"atoms": 84, "nearest_image_Å": 9.7}, "main": {"atoms": 144, "nearest_image_Å": 12.3, "matrix": [[3, 0, 2], [-3, 2, 0], [-3, 0, 2]], "k_point": [0.23, -0.23, 0.25]}, "large": {"atoms": 360, "nearest_image_Å": 16.4}}}, "run_times": ["search of many r²SCAN relaxations, four at a time, in the small cell, 8 runs (84 atoms): 485 to 2,339 s each on 16 vCPUs (AMD EPYC).", "r²SCAN relaxation, in the main cell, 14 runs: 38 to 178 s each on 8 vCPUs (AMD EPYC).", "HSE06 band edges, in the primitive cell (6 atoms): 9 s on 32 vCPUs (AMD EPYC).", "r²SCAN band edges, in the primitive cell, 2 runs (6 atoms): 5 to 11 s each on 32 vCPUs (AMD EPYC).", "HSE06 relaxation, in the main cell, 18 runs: 5 to 19 s each on one H100.", "r²SCAN relaxation, in the large cell, 3 runs: 5 to 11 s each on one H100.", "PBE0 relaxation, in the main cell, 4 runs: 5 to 9 s each on one H100.", "PBE0 band edges, in the primitive cell (6 atoms): 12 s on 32 vCPUs (AMD EPYC)."]}